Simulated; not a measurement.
{"molecule": "Si2H6", "what": "The cross section and rate for the ionisation of disilane by electrons, with its polarisability, in the gas", "formula": "H6Si2", "ligands": {"SiH3": "silyl"}, "about": "Each species is calculated as one molecule in vacuum, in its lowest form found. Molecules are chosen to fill series, and some have never been made.", "series": ["The ions of silanes, in the gas", "The ions of Si2Hₙ, in the gas", "The ions of disilanes, in the gas", "The ions of MH3(SiH3), in the gas", "The ions of Si(SiH3)X3, in the gas", "The ions of SiH3X, in the gas", "The ions of SiHₙ(SiH3), in the gas", "The ions of SiH₄₋ₙ(SiH3)ₙ, in the gas"], "method": {"structure": "The lowest form found of the neutral, a singlet, from starts that the learned potential OrbMol-v2 proposed. It was relaxed in ωB97X-D3(BJ), in PySCF.", "cross_section": "The binary-encounter-Bethe (BEB) model of Kim and Rudd (Phys. Rev. A 50, 3954), a formula with no fitted constant, on the binding and kinetic energies of Hartree–Fock orbitals from PySCF 2.15.1. Those are in def2-TZVP. The level with the largest share (96%) of the orbital that ωB97X-D3(BJ)'s ion lacks is moved to ωB97M-V's vertical ionisation energy, as is any that lies above that, and the others keep Hartree–Fock's energies, which are often too deep. The rates depend strongly on those levels, so they're rougher than the peak. It's the total over all the ions that a collision gives, but leaves out excitation followed by autoionisation. Orbitals of like energies are listed together. Atoms beyond Ne have that basis uncontracted, and SBKJC core potentials, after Huo and Kim (Chem. Phys. Lett. 319, 576). Ionisation from those cores is left out.", "on_G₀W₀'s_levels": "The same sum, on ωB97X-D3(BJ)'s orbitals in that basis, with their binding energies from PySCF's G₀W₀ (density-fitted, by analytic continuation), and with no level moved. Each estimates a band of the photoelectron spectrum, without spin–orbit coupling, though beyond about 20 eV a real band often breaks up into satellites. Levels that DFT puts deeper than 40 eV only keep DFT's energies, and are marked so. A level's make-up is Löwdin's, in the free atoms' orbitals.", "dipole_and_polarisability": "ωB97M-V without its VV10 term, in PySCF, with all electrons in x2c-TZVPPall and diffuse functions. The polarisability is the electronic part alone, from the dipole in small static fields."}, "checks_against_measurements": ["On 13 measured peak cross sections of main-group molecules (etchants, CO2 and halides of Si, Ga, Ge and Sn), BEB on Hartree–Fock's levels is off by a mean of 1.54 Å² (20.6%), and it misses the limits that were set beforehand (20% in values, 50% in their differences, and 85% of those with the right sign). Its mean signed error is -9.8%, and its largest is 3.71 Å². Its differences between related molecules are 38% off, and 10 of the 11 that are clearly not zero have the right sign. On those 13, BEB on G₀W₀'s levels is off by 22.7%, and misses the limits too. On 7 more (alcohols, oxides of nitrogen and C2H2), which are too few to judge, the two are off by 12.5% and 20.6%, or 16.1% and 19.5% with a rough value for SiMe4.", "The rates, and the cross sections away from the peak, aren't checked.", "On 240 measured photoelectron bands up to 20 eV, of 50 small closed-shell molecules with no metal (matched in order), G₀W₀ is off by a mean of 0.24 eV (1.6%) and at most 1.0 eV, which passes the limit of 3% that was set beforehand. On 58 measured first bands of closed shells, many with heavy atoms, G₀W₀ is off by a mean of 0.15 eV (1.3%) and at most 0.5 eV, which passes the limit of 3% that was set beforehand. Radicals' aren't checked.", "On 16 measured polarisabilities (of hydrides, halides, three metallocenes and OsO4), ωB97M-V is off by a mean of 0.31 Å³ (3.6%), which passes the limit of 6% that was set beforehand, as do its trends. It had no case like this one, so this counts as unchecked."], "vertical_ionisation_energy_eV": {"ωB97M-V": 10.63, "PBE0-D3(BJ)": 10.48, "r²SCAN-D4": 10.44, "B2GP-PLYP-D3(BJ)": 10.55, "CCSD(T)": 10.66}, "Hartree–Fock_orbitals_[binding_eV,kinetic_eV,electrons]": [[11.1, 13.9, 2, "moved to the ionisation energy"], [12.9, 15.2, 4], [13.6, 13.6, 4], [18.5, 10.1, 2], [20.7, 7.4, 2]], "BEB_cross_section_Å²": {"12 eV": 0.236, "15 eV": 1.4, "20 eV": 3.76, "30 eV": 6.91, "50 eV": 8.78, "70 eV": 8.81, "100 eV": 8.14, "200 eV": 5.97, "500 eV": 3.29, "1000 eV": 1.94}, "its_peak": {"eV": 60, "Å²": 8.89}, "BEB_rate_coefficient_for_Maxwellian_electrons_m³_per_s": {"kT = 2 eV": {"value": 1.9e-16, "with_the_methods'_highest_and_lowest_ionisation_energies": [1.9e-16, 2.1e-16]}, "kT = 3 eV": {"value": 1.8e-15, "with_the_methods'_highest_and_lowest_ionisation_energies": [1.8e-15, 1.9e-15]}, "kT = 5 eV": {"value": 1.3e-14, "with_the_methods'_highest_and_lowest_ionisation_energies": [1.3e-14, 1.3e-14]}, "kT = 10 eV": {"value": 6.8e-14, "with_the_methods'_highest_and_lowest_ionisation_energies": [6.7e-14, 6.9e-14]}}, "on_G₀W₀'s_levels": {"G₀W₀_levels_[binding_eV,kinetic_eV,electrons,make-up]": [[10.8, 13.8, 2, "71% Si 3p, 21% H 1s"], [12.4, 15.4, 4, "63% H 1s, 34% Si 3p"], [13.1, 13.5, 4, "53% H 1s, 43% Si 3p"], [17.2, 10.1, 2, "47% H 1s, 40% Si 3s"], [18.9, 7.3, 2, "60% Si 3s, 35% H 1s"]], "BEB_cross_section_Å²": {"12 eV": 0.194, "15 eV": 1.61, "20 eV": 4.2, "30 eV": 7.52, "50 eV": 9.38, "70 eV": 9.35, "100 eV": 8.6, "200 eV": 6.27, "500 eV": 3.44, "1000 eV": 2.02}, "its_peak": {"eV": 58, "Å²": 9.47}, "BEB_rate_coefficient_for_Maxwellian_electrons_m³_per_s": {"kT = 2 eV": 2.1e-16, "kT = 3 eV": 2e-15, "kT = 5 eV": 1.4e-14, "kT = 10 eV": 7.4e-14}, "agreement": "Its first level, at 10.82 eV, is 2% above ωB97M-V's vertical ionisation energy. Its peak is 6% above that on Hartree–Fock's levels, and its rate at kT = 3 eV is 11% above theirs."}, "in_ωB97M-V": {"dipole_moment_D": 0.0, "mean_polarisability_Å³": 9.16}, "atoms_in_ωB97X-D3(BJ)_Å": "Si 0.000 0.000 0.000; H 0.662 -0.785 -1.073; H -1.336 0.434 -0.482; H -0.183 -0.874 1.186; Si 1.296 1.855 0.558; H 1.479 2.729 -0.628; H 2.632 1.421 1.041; H 0.634 2.640 1.631", "run_times": ["ωB97X-D3(BJ) relaxations of a neutral species, with its vibrations, and its single points in four functionals and with spin–orbit coupling, and its ions at that structure, its Hartree–Fock orbitals and its dipole in small fields, in PySCF (8 atoms): 111 s on 4 vCPUs (AMD EPYC).", "ωB97X-D3(BJ) single points of a neutral and its cation, with the neutral's Hartree–Fock orbitals and G0W0 levels, in PySCF (8 atoms): 18 s on 4 vCPUs (Intel Xeon)."]}